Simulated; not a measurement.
{"film": "amorphous In–Ga–Zn oxide (In:Ga:Zn = 5:1:6)", "defect": "an added H₂ molecule", "method": "Plane-wave PAW DFT in our DFT code, at the one k-point (¼, ¼, ¼) and at the film's own fixed lattice. r²SCAN found the structures, with the middle of a smooth cutoff at 330 eV in the searches and then at 540 eV. HSE06, DD-PBE0 and HISS are single points at those structures, at 510 eV. DD-PBE0 has 1/ε∞ = 0.256 of exact exchange, by the film's calculated ε∞, and HISS is a double range-separated hybrid. An even number of electrons was relaxed without spin, and then tested for a lower magnetic state in r²SCAN, but in the hybrids only at saddles with a narrow gap. \"HSE06, relaxed\" is no single point, but has each structure converged again in HSE06. At each charge DFT relaxed starting structures about the site, and for a full shell that stayed there a learned potential proposed more. The lowest form at the site was taken, which needn't be the lowest in the cell. Where hops were searched, it then settled, step by step, into any lower minimum that it reaches with its electrons kept, either over less than 0.2 eV or, if that minimum is no hop away, by a way no higher than its lowest hop. Values are for the settled form unless they say otherwise. Only intact H₂ was searched, and a split pair may lie lower. Its turning is treated as a harmonic vibration, which is crude in a wide void. A formation energy has the Fermi level at the conduction edge, counts O from ½O₂ and H from ½H₂ at rest, and has Kumagai and Oba's correction for a charge's images. A level (q/q′) is the Fermi level at which those charges tie. Levels are counted from the same method's conduction edge in the perfect cell, with its atoms at rest, so a negative one is in the gap and a positive one in the band. A hop moves an O or H by over 1.5 Å to another site, or changes what an H is bonded to. It keeps any trapped electrons at every minimum and saddle on its way, and in r²SCAN has a barrier back of at least 0.15 eV. Its barrier is r²SCAN's highest saddle over the start, with no zero-point energy or correction for images. Where it has several, those within 0.1 eV of that one were tested too, and some lower ones, as where its prefactor is large. Its rate adds the waiting time over any of them that lengthens the wait by a quarter or more in some method. An untested one may still be the slowest. A rate is along that one way, and counts no time in any minimum but the start. A hop's end may fall further. A single hop may be undone, so these aren't the activation energies of diffusion. Rates are from harmonic transition-state theory with quantum modes and no thermal expansion, times Skodje and Truhlar's tunnelling factor for a parabolic barrier. A prefactor is one saddle's rate divided by exp(−barrier/kT), so it includes the zero-point energy, which the barrier leaves out. Every method's rate has r²SCAN's prefactor, in which any other mode within 15 cm⁻¹ of zero counts as 15. A site that has no such form, as one that traps nothing, has no value. A hop is a site's lowest of its sort in r²SCAN, even where the defect would sooner ionise. A site has no value where none of that sort was converged, and may have none where its search suggests a lower one, so those that have one needn't be typical. Nor has it one in a method in which the hop is shallow, with a filled level at its start or a counted saddle over the conduction edge or within 0.3 eV of it. Two sites of a cell that give the same values, as where they lead to one form, count once. Each quantity is over the sites that have it in all the methods shown, and a method that lacks over a fifth of its sites isn't shown. Sites are grouped by the metals about the vacant site, the hydroxyl's O or the hydride, and for a level about the O that was taken out.", "film's_making": "The film is modelled by 7 cubic, periodic and stoichiometric cells of 162 atoms, with no surface and no hydrogen of their own. A learned potential cooled each from a melt, at 10 K/ps from 1,900 to 700 K, at no pressure. 1 more of this film's cells was dropped for beginning to crystallise. r²SCAN relaxed the cells to zero pressure, though a cube keeps a shear stress of about 1 GPa, and aged them: it put a vacancy (neutral, and +2) or a proton at each O, or a hydride beside each metal atom, relaxed, undid that and relaxed again, and kept any form that was over 0.04 eV lower with no O–O or metal–metal bond. A wider search can still find lower ones. A sputtered or ALD film isn't made so, and its structure may differ.", "known_errors": {"levels": "At 34 sites r²SCAN's search was repeated with twice the effort and another seed. Of their 60 forms, 49 kept their energy within 0.05 eV. Seven came out lower, by up to 0.4 eV (about 30% of r²SCAN's gap), and four higher, by up to 0.75. Forms in five compositions were relaxed again in cells eight times as large, in r²SCAN at the lower cutoff and with no new search. Some bare vacancies then gave their electrons to the band, and fell by 0.4 to 1.5 eV (30% of r²SCAN's gap or more), so the small cell can hold forms that a film wouldn't. They were all three neutral ones whose filled level lay within 0.3 eV of the conduction edge, three of 13 from there to 0.7, and seven of nine at +1 within 0.6, but none of 13 deeper forms. With electrons kept at the defect, 39 levels moved by 0.05 eV (root mean square; 4% of that gap), and 81 formation energies by 0.06, but 20 others, in which more than five atoms move over 0.5 Å, by 0.18 (15%). At the same structures, 16 r²SCAN levels differed in VASP by 0.04 eV, and 40 formation energies by 0.07 (root mean squares; 3 and 5% of the gap). From each method's conduction edge, 29 levels lay on average 0.57 eV higher in r²SCAN than in the RPA with G₀W₀'s edge, and 0.40 higher in HSE06 (19 and 14% of G₀W₀'s gap). DD-PBE0's and HISS's differed from the RPA's by 2 and 5% of it (root mean squares), though their gaps are 17% wider.", "hops": "At 34 sites r²SCAN's search was repeated with twice the effort and another seed. Of their 50 lowest barriers, 37 stayed within 0.05 eV. The rest moved by a median of 24%, and three several-fold, mostly as the defect began in another form. At the full cutoff and with opposite finite differences, 12 hops' r²SCAN prefactors moved by 0.08 of a decade (root mean square; 20%), but the harmonic approximation itself wasn't tested. Converged again in cells eight times as large, in r²SCAN at the lower cutoff, 61 barriers moved by 0.10 eV (root mean square; 12% of their mean), and most where the defect rearranges the film widely. Nine more had saddles whose filled level lay over r²SCAN's conduction edge or within 0.3 eV of it, and at least four of those ionised. Even with their electrons kept at the defect, the nine fell by 25% on average (17% in HSE06 at those structures), and two by over 75%. At the same structures, 31 r²SCAN barriers differed in VASP by 0.05 eV (root mean square; 6%). Against the RPA at the same structures, 36 barriers of defects with H were on average 12% lower in r²SCAN, and 7 to 8% in HSE06 and DD-PBE0, while HISS's scattered by 12%. For 24 of bare vacancies, the root mean square difference was 5% in HSE06 and DD-PBE0, 10% in r²SCAN and 14% in HISS."}, "lab_check": {"levels": "We found no measured energy of H₂ in such a film, so that is unchecked. In crystalline ZnO, r²SCAN's harmonic H–H stretch was 1.4% under the one that measured lines imply.", "hops": "We found no measured barrier or rate that is known to be this defect's, so these values are unchecked. Models of films' anneals and transistors' drift that were built on like calculations have missed their tests against measurements."}, "density_g/cm³": 6.14, "sites": "7 in 7 cells, each chosen beside its cell's widest void", "mean_gap_eV": {"r²SCAN": 1.08, "HSE06": 2.17, "DD-PBE0": 2.91, "HISS": 3.06, "HSE06, relaxed": 2.23}, "the formation energy at charge 0, where H₂ stays whole, in eV": {"sites": 6, "mean": {"r²SCAN": 0.16, "HSE06": 0.27, "DD-PBE0": 0.26, "HISS": 0.21, "HSE06, relaxed": 0.28}, "standard_deviation": {"r²SCAN": 0.13, "HSE06": 0.14, "DD-PBE0": 0.13, "HISS": 0.14, "HSE06, relaxed": 0.13}, "least": {"r²SCAN": -0.01, "HSE06": 0.11, "DD-PBE0": 0.1, "HISS": 0.07, "HSE06, relaxed": 0.12}, "most": {"r²SCAN": 0.33, "HSE06": 0.46, "DD-PBE0": 0.45, "HISS": 0.43, "HSE06, relaxed": 0.47}}, "the barrier of the lowest hop found at charge 0 (from H₂ to one H on metal and a hydroxyl), in eV": {"sites": 6, "mean": {"r²SCAN": 0.42, "HSE06": 0.43, "DD-PBE0": 0.44, "HISS": 0.54, "HSE06, relaxed": 0.44}, "standard_deviation": {"r²SCAN": 0.25, "HSE06": 0.24, "DD-PBE0": 0.24, "HISS": 0.25, "HSE06, relaxed": 0.24}, "least": {"r²SCAN": 0.19, "HSE06": 0.22, "DD-PBE0": 0.22, "HISS": 0.3, "HSE06, relaxed": 0.23}, "most": {"r²SCAN": 0.89, "HSE06": 0.89, "DD-PBE0": 0.89, "HISS": 1.0, "HSE06, relaxed": 0.89}}, "log10 of the rate per second of the lowest hop found at charge 0 (from H₂ to one H on metal and a hydroxyl), at 100 °C": {"sites": 6, "mean": {"r²SCAN": 7.7, "HSE06": 7.5, "DD-PBE0": 7.4, "HISS": 6.0, "HSE06, relaxed": 7.4}, "standard_deviation": {"r²SCAN": 2.9, "HSE06": 2.8, "DD-PBE0": 2.8, "HISS": 2.8, "HSE06, relaxed": 2.8}}, "log10 of the rate per second of the lowest hop found at charge 0 (from H₂ to one H on metal and a hydroxyl), at 250 °C": {"sites": 6, "mean": {"r²SCAN": 8.9, "HSE06": 8.8, "DD-PBE0": 8.7, "HISS": 7.8, "HSE06, relaxed": 8.8}, "standard_deviation": {"r²SCAN": 2.0, "HSE06": 2.0, "DD-PBE0": 1.9, "HISS": 2.0, "HSE06, relaxed": 2.0}}, "log10 of the rate per second of the lowest hop found at charge 0 (from H₂ to one H on metal and a hydroxyl), at 400 °C": {"sites": 6, "mean": {"r²SCAN": 9.6, "HSE06": 9.5, "DD-PBE0": 9.5, "HISS": 8.7, "HSE06, relaxed": 9.5}, "standard_deviation": {"r²SCAN": 1.5, "HSE06": 1.5, "DD-PBE0": 1.5, "HISS": 1.5, "HSE06, relaxed": 1.5}}, "the barrier of the lowest hop found at charge 0 (H₂ moves to another place), in eV": {"sites": 6, "mean": {"r²SCAN": 1.05, "HSE06": 1.06, "DD-PBE0": 1.06, "HISS": 1.09, "HSE06, relaxed": 1.05}, "standard_deviation": {"r²SCAN": 0.34, "HSE06": 0.34, "DD-PBE0": 0.34, "HISS": 0.37, "HSE06, relaxed": 0.33}, "least": {"r²SCAN": 0.62, "HSE06": 0.65, "DD-PBE0": 0.65, "HISS": 0.69, "HSE06, relaxed": 0.64}, "most": {"r²SCAN": 1.47, "HSE06": 1.5, "DD-PBE0": 1.51, "HISS": 1.64, "HSE06, relaxed": 1.49}}, "log10 of the rate per second of the lowest hop found at charge 0 (H₂ moves to another place), at 100 °C": {"sites": 5, "mean": {"r²SCAN": -0.7, "HSE06": -1.1, "DD-PBE0": -1.1, "HISS": -1.6, "HSE06, relaxed": -1.0}, "standard_deviation": {"r²SCAN": 4.3, "HSE06": 4.7, "DD-PBE0": 4.8, "HISS": 5.4, "HSE06, relaxed": 4.7}}, "log10 of the rate per second of the lowest hop found at charge 0 (H₂ moves to another place), at 250 °C": {"sites": 5, "mean": {"r²SCAN": 3.1, "HSE06": 2.9, "DD-PBE0": 2.9, "HISS": 2.5, "HSE06, relaxed": 2.9}, "standard_deviation": {"r²SCAN": 3.2, "HSE06": 3.4, "DD-PBE0": 3.5, "HISS": 3.9, "HSE06, relaxed": 3.4}}, "log10 of the rate per second of the lowest hop found at charge 0 (H₂ moves to another place), at 400 °C": {"sites": 5, "mean": {"r²SCAN": 5.2, "HSE06": 5.0, "DD-PBE0": 5.0, "HISS": 4.7, "HSE06, relaxed": 5.1}, "standard_deviation": {"r²SCAN": 2.5, "HSE06": 2.7, "DD-PBE0": 2.8, "HISS": 3.1, "HSE06, relaxed": 2.7}}}